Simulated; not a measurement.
{"formula": "TlCeCdBr6", "space_group": "P-31c", "property": "Bader charges", "method": {"name": "r²SCAN+U (U = 1 eV on Ce), with Bader's analysis of the density", "program": "our DFT code", "known_error": "In our tests on over 100 crystals, our DFT code's and VASP's mean charges of an element differed by 0.01 e in the median, and by about 0.3 e at most, in perchlorates, where our DFT code's match a calculation with all the electrons."}, "notes": ["A Bader charge is not an oxidation state: in a salt it's usually smaller, and in an alloy it also counts how the atoms share the space.", "Our own script averages the atoms' charges, and gives any maximum of the density on a bond between two like atoms of a non-metal or metalloid to those atoms.", "The values leave out spin–orbit coupling.", "The remaining notes are on the crystal's structure and ground state.", "In our tests on UO₂, CeO₂ and CeF₃, the gap in r²SCAN+U was about 1 to 3 eV too narrow (against the measured gaps in Chen and Kaltsoyannis, J. Phys. Chem. C 126, 11426, 2022; Lukens et al., Chemical Science, 2023; and Itoh et al., Journal of Luminescence, 2009).", "r²SCAN+U can choose the wrong magnetic order, or give one to a crystal that really has none."], "caution": "The crystal's structure or ground state is in some doubt; see the notes after the results.", "structure": {"cell": {"a": 7.378, "c": 14.295}, "sites": [["Tl", "2b", 0, 0, 0], ["Ce", "2c", "1/3", "2/3", 0.25], ["Cd", "2d", "2/3", "1/3", 0.25], ["Br", "12i", 0.0141, 0.3739, 0.6351]], "relaxed_in": "r²SCAN+U (U = 1 eV on Ce)", "starting_structure": "a calculated one from the Alexandria database"}, "values": {"mean_charges_e": {"Tl": 0.75, "Ce": 2.01, "Cd": 1.11, "Br": -0.64}, "mean_basin_volumes_Å3": {"Tl": 34.7, "Ce": 21.2, "Cd": 17.3, "Br": 42.0}}, "ground_state": {"method": "r²SCAN+U", "program": "our DFT code", "energy_above_hull_meV_per_atom": 41, "magnetic_order": "ferromagnetic", "kind_of_order_is_decided_in_this_method": false}, "notes_on_the_results": {"notes": ["The basins leave out 4% of the cell, where the density is under 0.001 electrons per bohr³.", "The remaining notes are on the crystal's structure and ground state.", "The magnetic order is undecided, since the lowest states are too close to rank with confidence. The spins lie 7.4 Å or more apart and hardly couple, so they would be paramagnetic at all but the lowest temperatures."]}, "run_times": {"this_property": ["Our DFT code, r²SCAN+U single point with Bader charges (18 atoms, 75 k-points, spin-polarised): 47 s on 16 vCPUs (Intel Xeon)."]}}